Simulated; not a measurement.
{"formula": "C9H21CuIN3", "space_group": "P-1", "property": "spin–orbit splittings at the band edges", "method": {"name": "r²SCAN with spin–orbit coupling", "program": "dft", "known_error": "In our tests on 11 semiconductors with no atom heavier than tellurium, r²SCAN's split-off energies were typically 5% under the measured ones (in Carrier and Wei, arXiv:cond-mat/0403409), while its gaps are usually too narrow, and its spin splittings have had only one test against measurement (Sakano et al., arXiv:1205.3005)."}, "notes": ["The bands, and so the gap, were made self-consistent with spin–orbit coupling, with no atom moved.", "The crystal has an inversion, which with time reversal keeps every level twofold, so no band's spins are split.", "Coordinates of k are in the reciprocal axes of the conventional cell.", "The remaining notes are on the crystal's structure and ground state.", "r²SCAN binds monovalent Cu in halides too weakly against divalent Cu and the metal, by 0.3 to 0.5 eV for each Cu atom in our tests against measurement. So it makes the real CuCl, CuBr and CuI unstable, and halides with less Cu too stable.", "r²SCAN+rVV10 puts Cu's and Ag's filled d levels too high, so such a compound's gap is typically 0.6 to 1.1 eV too narrow, and can close."], "structure": {"cell": {"a": 8.033, "b": 8.789, "c": 10.485, "alpha": 105.99, "beta": 97.24, "gamma": 112.32}, "sites": [["N", "2i", 0.0259, 0.1697, 0.3045], ["N", "2i", 0.1314, 0.1407, 0.7749], ["N", "2i", 0.2897, 0.9793, 0.8139], ["H", "2i", 0.0056, 0.166, 1.0025], ["H", "2i", 0.0395, 0.6911, 0.0734], ["H", "2i", 0.0231, 0.1423, 0.7153], ["H", "2i", 0.1303, 0.3966, 0.0853], ["H", "2i", 0.1558, 0.0735, 0.5075], ["H", "2i", 0.1997, 0.0408, 0.2713], ["H", "2i", 0.1735, 0.7575, 0.8689], ["H", "2i", 0.2038, 0.4749, 0.8133], ["H", "2i", 0.2747, 0.7235, 0.7287], ["H", "2i", 0.2658, 0.3046, 0.5546], ["H", "2i", 0.327, 0.2955, 0.2006], ["H", "2i", 0.3217, 0.2662, 0.9645], ["H", "2i", 0.3634, 0.4406, 0.3675], ["H", "2i", 0.3634, 0.5711, 0.9772], ["H", "2i", 0.3944, 0.1805, 0.5133], ["H", "2i", 0.4198, 0.4628, 0.8312], ["H", "2i", 0.4203, 0.8526, 0.8968], ["H", "2i", 0.481, 0.0095, 0.6911], ["H", "2i", 0.4924, 0.3155, 0.3412], ["H", "2i", 0.4204, 0.87, 0.13], ["H", "2i", 0.4507, 0.1999, 0.768], ["Cu", "2i", 0.0162, 0.3848, 0.4165], ["C", "2i", 0.0695, 0.2903, 0.9852], ["C", "2i", 0.1235, 0.9783, 0.7588], ["C", "2i", 0.2074, 0.1657, 0.3375], ["C", "2i", 0.2163, 0.2885, 0.9062], ["C", "2i", 0.2588, 0.1813, 0.4869], ["C", "2i", 0.288, 0.8194, 0.8274], ["C", "2i", 0.3072, 0.4597, 0.8805], ["C", "2i", 0.3564, 0.3132, 0.3096], ["C", "2i", 0.4596, 0.0861, 0.7843], ["I", "2i", 0.1731, 0.6884, 0.4024]], "relaxed_in": "r²SCAN+rVV10", "starting_structure": "a measured one from the Crystallography Open Database"}, "values": {"r²SCAN_gap_without_the_coupling_eV": 3.07, "r²SCAN_gap_with_the_coupling_eV": 3.05, "valence_top_at": "zone-boundary point k = (0.5, −0.5, 0)", "conduction_bottom_at": "near k = (0.21, −0.17, 0.12)", "valence_spin_splitting_meV": 0, "valence_spin_splitting_coefficient_α_eV_Å": 0, "conduction_spin_splitting_meV": 0, "conduction_spin_splitting_coefficient_α_eV_Å": 0}, "ground_state": {"method": "r²SCAN+rVV10", "program": "dft", "energy_above_hull_meV_per_atom": 108, "magnetic_order": "none"}, "notes_on_the_results": {"notes": ["Without the coupling, neither edge is a threefold level that lies clear of the other bands, so no split-off energy is given.", "The remaining notes are on the crystal's structure and ground state.", "Its volume ends 7% smaller than in the measured structure from which it began. The calculation leaves out thermal and zero-point expansion."]}, "run_times": {"this_property": ["r²SCAN single point, 2 runs (70 atoms): 15 s (18 k-points) and 44 s (75 k-points) on 16 vCPUs (Intel Xeon).", "r²SCAN single point with band energies, 3 runs (70 atoms, 18 k-points): from 26 s (bands at 30 k-points) to 45 s (bands at 98 k-points) on 16 vCPUs (Intel Xeon), summing to 1.7 min.", "r²SCAN+SOC single point with band energies (70 atoms, 18 k-points, with a search for the band edges over many further k-points): 22 s on 16 vCPUs (AMD EPYC).", "Together these used 49 vCPU-minutes."]}}